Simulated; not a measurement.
{"formula": "YZrRu6B4", "space_group": "Pmmm", "property": "relaxed structure and formation energy", "method": {"name": "r²SCAN", "program": "dft", "known_error": "On alloys and other crystals with few anions or none in our tests, it missed measured formation enthalpies by 0.05 eV per atom and volumes by 1.5% on average. Its competing phases and elements may have used any of our builds. Put on one zero, their energies agreed within 0.13 meV per atom in nine of ten, but about one magnetic run in fifty ended in another state."}, "notes": ["A learned potential took the relaxation's first steps, and DFT finished it. No distortion of lower symmetry was looked for, except any that an order of spins or orbitals brings, so the crystal may be unstable against one.", "The hull is built from a list of measured and predicted phases of these elements, in the same method. Most of those were relaxed by a learned potential and then loosely by DFT, which in a few left the potential's cell as it was.", "In our tests the cohesive energies of 22 transition metals missed by 0.4 eV per atom on average, and a compound carries its elements' errors in proportion.", "The states at the Fermi level are averaged over about 0.1 eV.", "A label such as Ru1 counts that element's sites, in the structure's order.", "Our list of phases has no other structure of this formula, so none was compared."], "caution": "Some of these results are doubtful; see the notes after them.", "structure": {"cell": {"a": 2.998, "b": 5.459, "c": 9.403}, "sites": [["Y", "1a", 0, 0, 0], ["Zr", "1g", 0, 0.5, 0.5], ["Ru", "1d", 0.5, 0, 0.5], ["Ru", "1f", 0.5, 0.5, 0], ["Ru", "4v", 0.5, 0.258, 0.2584], ["B", "2q", 0, 0, 0.3311], ["B", "2r", 0, 0.5, 0.1657]], "relaxed_in": "r²SCAN", "before_relaxation": {"source": "a calculated one, made by putting other elements into a structure from the Materials Project or the Crystallography Open Database and relaxing it with the learned potential PET-OMat", "space_group": "Pmmm", "cell": {"a": 3.004, "b": 5.475, "c": 9.464}, "sites": [["Y", "1a", 0, 0, 0], ["Zr", "1g", 0, 0.5, 0.5], ["Ru", "1d", 0.5, 0, 0.5], ["Ru", "1f", 0.5, 0.5, 0], ["Ru", "4v", 0.5, 0.2567, 0.2574], ["B", "2q", 0, 0, 0.3318], ["B", "2r", 0, 0.5, 0.1653]]}}, "values": {"formation_energy_eV_per_atom": -0.508, "energy_above_hull_meV_per_atom": 31, "cohesive_energy_eV_per_atom": 6.54, "band_gap_eV": 0.0, "states_at_fermi_level_per_eV_per_atom": 0.73, "unenhanced_sommerfeld_coefficient_mJ_per_K2_per_mol_of_atoms": 1.72, "density_g_per_cm3": 8.95, "volume_Å3_per_atom": 12.83, "magnetic_order": "ferromagnetic", "kind_of_order_is_decided_in_this_method": true, "net_moment_μB_per_formula_unit": 0.13, "dimensions_of_bonding": 3, "is_polar": false, "nearest_neighbours_Å": {"Ru–B": 2.16, "Y–Y": 3.0, "Zr–Zr": 3.0}, "neighbours": {"Y": "2 Y at 3.00 Å, 6 B (2 at 3.11 and 4 at 3.14 Å) and 12 Ru (4 at 3.11 and 8 at 3.18 Å)", "Zr": "2 Zr at 3.00 Å, 12 Ru (8 at 3.03 and 4 at 3.11 Å) and 6 B (2 at 3.14 and 4 at 3.16 Å)", "Ru1": "4 B at 2.18 Å, 6 Ru (4 at 2.67 and 2 at 3.00 Å) and 4 Zr at 3.11 Å", "Ru2": "4 B at 2.16 Å, 6 Ru (4 at 2.77 and 2 at 3.00 Å) and 4 Y at 3.11 Å", "Ru3": "4 B (2 at 2.17 and 2 at 2.18 Å), 6 Ru at 2.64 to 3.00 Å, 2 Zr at 3.03 Å and 2 Y at 3.18 Å", "B1": "6 Ru (4 at 2.17 and 2 at 2.18 Å), 1 Y at 3.11 Å and 2 Zr at 3.16 Å", "B2": "6 Ru (2 at 2.16 and 4 at 2.18 Å), 1 Zr at 3.14 Å and 2 Y at 3.14 Å"}, "lowest_mixture_of_other_formulas": [{"formula": "YRu4B4", "space_group": "I4_1/acd", "share_of_atoms": 0.5, "formation_energy_eV_per_atom": -0.531, "structure_is_from": "the Materials Project"}, {"formula": "Zr3Ru5B2", "space_group": "P4/mbm", "share_of_atoms": 0.278, "formation_energy_eV_per_atom": -0.678, "structure_is_from": "Alexandria"}, {"formula": "YRu2B2", "space_group": "Fddd", "share_of_atoms": 0.139, "formation_energy_eV_per_atom": -0.617, "structure_is_by_analogy": true}, {"formula": "Ru", "share_of_atoms": 0.083}], "energy_above_that_mixture_meV_per_atom": 31}, "notes_on_the_results": {"notes": ["The formation energy is relative to hcp Y (ferromagnetic in r²SCAN, unlike the real metal; the moments lower that metal by about 40 meV per Y atom), ω-Zr (lower in r²SCAN than its usual form), hcp Ru and α-rhombohedral B.", "DFT often gives a metal weak moments that the real one lacks, so this one's may not be real."]}, "run_times": {"relaxation_and_ground_state": ["The learned potential PET-MAD, first guess at the structure, which DFT may not use (12 atoms): 13 s on 4 vCPUs (AMD EPYC).", "r²SCAN single point, 11 runs (12 atoms): from 11 s (210 k-points, light settings) to 35 s (210 k-points, spin-polarised, light settings) on 4 vCPUs (AMD EPYC), summing to 4.1 min.", "r²SCAN single point, 4 runs (spin-polarised): from 11 s (12 atoms, 210 k-points, light settings) to 26 s (24 atoms, 120 k-points, light settings) on 16 vCPUs (AMD EPYC), summing to 79 s.", "r²SCAN relaxation, 4 runs (12 atoms): from 11 s (240 k-points, 6 steps) to 38 s (560 k-points, spin-polarised, 5 steps) on 16 vCPUs, summing to 91 s.", "r²SCAN single point with band energies (12 atoms, 560 k-points, bands at 251 k-points, spin-polarised): 24 s on 16 vCPUs (AMD EPYC).", "Together these used 69 vCPU-minutes."]}}